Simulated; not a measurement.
{"formula": "CsKMn2Cl6", "space_group": "C2/c", "property": "electric field gradients and quadrupole couplings", "method": {"name": "r²SCAN+U+rVV10 (U = 1.7 eV on Mn)", "program": "dft", "known_error": "In our tests on 74 crystals, none a known magnet or with a U, 83 quadrupole couplings lay typically 10% from the measured ones, but small ones can be far off, and in four salts with nearly degenerate d orbitals Fe's Mössbauer splittings were mostly 1.6 to 3 times too large."}, "notes": ["The gradients are for atoms at rest. Vzz is the tensor's principal value of largest size. A coupling is the size of eQVzz/h, for the isotope's tabulated quadrupole moment Q (Stone, IAEA, INDC(NDS)-0833, 2021). A site's number counts its element's sites in the structure's order.", "The gradients are those of the magnetic state, whose order, uneven filling of the orbitals or slight distortion can give a site a gradient or an asymmetry that the structure's symmetry forbids. Where it makes a site's atoms differ, the largest is given. An NQR line leaves out the hyperfine field of that order, which would split it.", "The remaining notes are on the crystal's structure and ground state.", "In our tests on five chlorides and bromides, the gap in r²SCAN with a U was up to 1.5 eV too narrow.", "r²SCAN+U+rVV10 can choose the wrong magnetic order, or give one to a crystal that really has none."], "caution": "Some of these results are doubtful; see the notes after them.", "values": {"sites": {"Cs": {"Vzz_1e21_V_per_m2": 4.35, "asymmetry": 0.12, "isotope": "133Cs", "quadrupole_coupling_size_MHz": 0.36, "highest_NQR_line_MHz": 0.077}, "K": {"Vzz_1e21_V_per_m2": -0.72, "asymmetry": 0.0, "isotope": "39K", "quadrupole_coupling_size_MHz": 1.05, "highest_NQR_line_MHz": 0.527}, "Mn": {"Vzz_1e21_V_per_m2": 3.83, "asymmetry": 0.84, "isotope": "55Mn", "quadrupole_coupling_size_MHz": 30.6, "highest_NQR_line_MHz": 8.3}, "Cl1": {"Vzz_1e21_V_per_m2": 7.25, "asymmetry": 0.12, "Vzz_axis": "towards a neighbouring Mn", "isotope": "35Cl", "quadrupole_coupling_size_MHz": 14.3, "highest_NQR_line_MHz": 7.18}, "Cl2": {"Vzz_1e21_V_per_m2": 7.87, "asymmetry": 0.63, "Vzz_axis": "at 28° to its shortest bond (to Mn)", "isotope": "35Cl", "quadrupole_coupling_size_MHz": 15.5, "highest_NQR_line_MHz": 8.28}, "Cl3": {"Vzz_1e21_V_per_m2": 7.15, "asymmetry": 0.14, "Vzz_axis": "towards a neighbouring Mn", "isotope": "35Cl", "quadrupole_coupling_size_MHz": 14.1, "highest_NQR_line_MHz": 7.09}}}, "structure": {"cell": {"a": 14.17, "b": 12.64, "c": 7.331, "beta": 103.79}, "sites": [["Cs", "4e", 0, 0.1844, 0.25], ["K", "4e", 0, 0.6042, 0.25], ["Mn", "8f", 0.2185, 0.092, 0.7577], ["Cl", "8f", 0.1132, 0.4148, 0.1573], ["Cl", "8f", 0.1417, 0.0284, 0.0027], ["Cl", "8f", 0.1617, 0.2612, 0.6684]], "relaxed_in": "r²SCAN+U+rVV10 (U = 1.7 eV on Mn)", "starting_structure": "a calculated one from the Alexandria database"}, "ground_state": {"method": "r²SCAN+U+rVV10", "program": "dft", "energy_above_hull_meV_per_atom": 98, "magnetic_order": "antiferromagnetic"}, "notes_on_the_results": {"notes": ["By Löwdin's projections, Cl1's p orbital along the axis of Vzz holds 1.82 electrons, and the two across it 1.93 each on average; Cl2's p orbital along the axis of Vzz holds 1.81 electrons, and the two across it 1.90 each on average; Cl3's p orbital along the axis of Vzz holds 1.82 electrons, and the two across it 1.92 each on average. These counts move charge from anions to cations, so they compare only between sites with like neighbours, and to about 0.03 electron. In our tests an imbalance of under 0.2 electron followed the gradient poorly.", "Where the asymmetry is near 1, Vzz's sign and axis say little."]}, "run_times": {"this_property": ["r²SCAN+U+rVV10 single point with electric field gradients (20 atoms, 75 k-points, spin-polarised): 2.1 min on 16 vCPUs (Intel Xeon).", "r²SCAN+U+rVV10 single point (20 atoms, 75 k-points, spin-polarised): 2.4 min on 16 vCPUs (Intel Xeon).", "Together these used 72 vCPU-minutes."]}}